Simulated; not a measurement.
{"formula": "MnCrF5", "space_group": "C2/c", "property": "dielectric response", "method": {"name": "r²SCAN+U (U = 1.7 eV on Mn and 1 eV on Cr) finite displacements for the vibrations and the Born charges, by forces and Berry phases, and HSE06 perturbation theory for the electronic permittivity, at 0 K, in its magnetic order", "program": "dft", "known_error": "In our tests of this method on magnetic insulators in which HSE06 gave a value, most of them with a U, the electronic permittivity was typically 5% from the measured one (12 crystals, whose mean errors reached 10%), and the static one typically 7% (15, many measured at room temperature, whose mean errors reached 21%)."}, "notes": ["Perturbation theory here doesn't take r²SCAN with spin, so the electronic permittivity is HSE06's, on the same structure.", "The indices and the reflectance, at normal incidence, hold well below the gap and above the vibrations, and the polarisability is by Clausius and Mossotti's relation. A single permittivity is a mean over directions, and the single index and the reflectance follow from the mean electronic permittivity. The principal indices are listed lowest first, and the birefringence is their spread.", "Tensors have x along a and y in the plane of a and b, and a Born tensor is that of the atom at its site's listed position, with a row for each direction of the field. An element's sites are numbered in the structure's order.", "The listed frequencies are harmonic, at Γ and transverse, with each degenerate set given once. Stability away from Γ wasn't calculated.", "The remaining notes are on the crystal's structure and ground state.", "In our tests on five chlorides and bromides, the gap in r²SCAN with a U was up to 1.5 eV too narrow. We have tested no fluoride, whose gap may be several eV too narrow.", "r²SCAN+U can choose the wrong magnetic order, or give one to a crystal that really has none."], "caution": "The crystal's structure or ground state is in some doubt; see the notes after the results.", "structure": {"cell": {"a": 8.627, "b": 6.291, "c": 7.382, "beta": 115.37}, "sites": [["Mn", "4e", 0, 0.4632, 0.25], ["Cr", "4a", 0, 0, 0], ["F", "4e", 0, 0.0905, 0.25], ["F", "8f", 0.0193, 0.2989, 0.9673], ["F", "8f", 0.2406, 0.0339, 0.628]], "relaxed_in": "r²SCAN+U (U = 1.7 eV on Mn and 1 eV on Cr)", "starting_structure": "a measured one from the Crystallography Open Database"}, "values": {"static_permittivity": 7.25, "electronic_permittivity": 2.42, "ionic_permittivity": 4.83, "refractive_index": 1.56, "principal_refractive_indices": [1.515, 1.551, 1.598], "birefringence": 0.083, "reflectance_below_the_gap": 0.047, "electronic_polarisability_Å3_per_formula_unit": 6.94, "static_permittivity_tensor": [[5.89, 0, -1.61], [0, 7.5, 0], [-1.61, 0, 8.37]], "electronic_permittivity_tensor": [[2.5, 0, 0.1], [0, 2.41, 0], [0.1, 0, 2.34]], "born_charges_e": [{"site": "Mn", "mean": 2.51, "tensor": [[2.61, 0, 0.09], [0, 2.51, 0], [0.11, 0, 2.42]]}, {"site": "Cr", "mean": 3.27, "tensor": [[3.36, -0.27, 0.18], [-0.08, 3.26, 0.18], [0.13, 0.21, 3.19]]}, {"site": "F1", "mean": -1.15, "tensor": [[-0.76, 0, 0.64], [0, -0.87, 0], [0.64, 0, -1.81]]}, {"site": "F2", "mean": -1.17, "tensor": [[-0.68, -0.16, 0.19], [-0.1, -1.84, 0.13], [0.2, 0.22, -0.98]]}, {"site": "F3", "mean": -1.15, "tensor": [[-1.93, -0.15, -0.65], [-0.05, -0.61, -0.02], [-0.64, -0.06, -0.92]]}], "infrared_active_frequencies_cm-1": [102, 129, 144, 169, 181, 181, 212, 220, 237, 245, 252, 285, 308, 330, 360, 454, 498, 509, 556, 563, 591], "permittivity_that_each_adds": [1.15, 0.46, 0.0, 1.2, 0.01, 0.04, 0.01, 0.07, 0.14, 0.35, 0.03, 0.02, 0.27, 0.0, 0.01, 0.0, 0.09, 0.33, 0.19, 0.43, 0.03], "other_optical_frequencies_cm-1": [42, 56, 85, 151, 155, 158, 179, 232, 233, 235, 257, 265, 311, 481, 491, 534, 580, 625], "highest_polar_longitudinal_frequency_cm-1": 707}, "ground_state": {"method": "r²SCAN+U", "program": "dft", "energy_above_hull_meV_per_atom": 15, "magnetic_order": "ferromagnetic", "kind_of_order_is_decided_in_this_method": false}, "notes_on_the_results": {"notes": ["Of the 4.83 that the ions add to the mean permittivity, 1.20 comes from the vibration at 169 cm⁻¹ (kinetic energy 54% F and 46% Mn), 1.15 from that at 102 cm⁻¹ (51% F, 34% Mn and 15% Cr) and 0.46 from that at 129 cm⁻¹ (54% F, 32% Mn and 14% Cr). The polar vibrations' mean frequency, weighted by what each adds and taken over inverse squares, is 156 cm⁻¹.", "The lowest optical vibration's kinetic energy is 99% F, and the highest one's 98% F.", "The structure's symmetry forbids piezoelectricity.", "For comparison, the crystal was relaxed again and calculated wholly in PBEsol, with a U of 2.8 eV on Cr and 3.9 eV on Mn. Its volume there is 0.5% larger. That gives a mean electronic permittivity of 2.76 and a static one of 7.96, with the lowest vibration at 43 cm⁻¹. That relaxation, and any run in PBEsol with phonons or Berry phases, count in this record's times, but not in its values.", "The remaining notes are on the crystal's structure and ground state.", "The magnetic order is undecided, since the lowest states are too close to rank with confidence.", "The gap depends on the order: in r²SCAN+U and on the same k-points, another state, with opposed spins and no net moment, has a gap that is 0.49 eV wider."]}, "run_times": {"this_property": ["r²SCAN+U finite-difference Γ-point phonons with their ground state (14 atoms, 100 k-points, spin-polarised): 7.0 min on 16 vCPUs (AMD EPYC).", "r²SCAN+U single point with Berry-phase polarisation, 22 runs (14 atoms, 144 k-points, spin-polarised): 39 to 96 s each on 16 vCPUs (AMD EPYC), summing to 25 min.", "HSE06 single point (14 atoms, 30 k-points, spin-polarised): 21 s on 16 vCPUs (AMD EPYC).", "HSE06 DFPT permittivity and Born charges with their ground state (14 atoms, 30 k-points, spin-polarised): 9.6 min on 16 vCPUs (AMD EPYC).", "PBEsol+U single point (14 atoms, 63 k-points, spin-polarised): 13 s on 4 vCPUs (AMD EPYC).", "PBEsol+U single point (14 atoms, 245 k-points, spin-polarised): 15 s on 16 vCPUs (AMD EPYC).", "PBEsol+U relaxation (14 atoms, 63 k-points, spin-polarised, 5 steps): 10 s on 16 vCPUs (AMD EPYC).", "PBEsol+U single point with band energies, 2 runs (14 atoms, 245 k-points, spin-polarised): 16 s (bands at 122 k-points) and 18 s (bands at 51 k-points) on 16 vCPUs (AMD EPYC).", "PBEsol+U DFPT Γ-point phonons, permittivity and Born charges with their ground state (14 atoms, 98 k-points, 128-point k-mesh for the field's response in a reduced basis, spin-polarised): 9.1 min on 16 vCPUs (AMD EPYC).", "Together these used 14 vCPU-hours."]}}